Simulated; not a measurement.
{"formula": "RbZrCl5", "space_group": "C2/c", "property": "spin–orbit splittings at the band edges", "method": {"name": "r²SCAN with spin–orbit coupling", "program": "dft", "known_error": "In our tests on 11 semiconductors with no atom heavier than tellurium, r²SCAN's split-off energies were typically 5% under the measured ones (in Carrier and Wei, arXiv:cond-mat/0403409), while its gaps are usually too narrow, and its spin splittings have had only one test against measurement (Sakano et al., arXiv:1205.3005)."}, "notes": ["The bands, and so the gap, were made self-consistent with spin–orbit coupling, with no atom moved.", "The crystal has an inversion, which with time reversal keeps every level twofold, so no band's spins are split.", "Coordinates of k are in the reciprocal axes of the conventional cell.", "The remaining notes are on the crystal's structure and ground state.", "The gap of a halide in r²SCAN+rVV10 is typically 25 to 35% too narrow, by our tests."], "caution": "The crystal's structure or ground state is in some doubt; see the notes after the results.", "structure": {"cell": {"a": 11.951, "b": 7.174, "c": 10.362, "beta": 114.46}, "sites": [["Rb", "4e", 0, 0.4982, 0.25], ["Zr", "4a", 0, 0, 0], ["Cl", "4e", 0, 0.0308, 0.25], ["Cl", "8f", 0.1277, 0.2782, 1.0486], ["Cl", "8f", 0.1781, 0.1986, 0.6027]], "relaxed_in": "r²SCAN+rVV10", "starting_structure": "a calculated one from the Alexandria database"}, "values": {"r²SCAN_gap_without_the_coupling_eV": 3.32, "r²SCAN_gap_with_the_coupling_eV": 3.3, "valence_top_at": "near k = (0.48, 0.12, −0.04)", "conduction_bottom_at": "Γ", "valence_spin_splitting_meV": 0, "valence_spin_splitting_coefficient_α_eV_Å": 0, "conduction_spin_splitting_meV": 0, "conduction_spin_splitting_coefficient_α_eV_Å": 0}, "ground_state": {"method": "r²SCAN+rVV10", "program": "dft", "energy_above_hull_meV_per_atom": 73, "magnetic_order": "none"}, "notes_on_the_results": {"notes": ["Without the coupling, neither edge is a threefold level that lies clear of the other bands, so no split-off energy is given.", "The remaining notes are on the crystal's structure and ground state.", "The crystal's relaxation moved far from the starting structure."]}, "run_times": {"this_property": ["r²SCAN single point, 2 runs (14 atoms): 16 s (30 k-points) and 29 s (96 k-points) on 4 vCPUs (Intel Xeon).", "r²SCAN single point with band energies, 3 runs (14 atoms, 30 k-points): from 4 s (bands at 41 k-points) to 18 s (bands at 73 k-points) on 16 vCPUs, summing to 26 s.", "r²SCAN single point with band energies (14 atoms, 30 k-points, bands at 15 k-points): 19 s on 4 vCPUs (Intel Xeon).", "r²SCAN+SOC single point with band energies (14 atoms, 30 k-points, with a search for the band edges over many further k-points): 22 s on 16 vCPUs (Intel Xeon).", "Together these used 17 vCPU-minutes."]}}